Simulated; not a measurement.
{"formula": "LiYbW2O8", "space_group": "P2/c", "property": "relaxed structure and ground state", "method": {"name": "HSEsol", "program": "dft", "in_general": "The crystal is relaxed with density functional theory in a plane-wave PAW code, using HSEsol, a hybrid of PBEsol with a quarter of exact exchange at short range, with spin. DFT starts from a learned potential's guess (PET-MAD or PET-OMat) where that lies near the starting structure, and from the starting structure too where the guess goes far. A few collinear magnetic orders are tried wherever a moment survives, and the relaxation keeps the starting symmetry unless such an order lowers it. All this is at 0 K, for perfectly ordered crystals, without zero-point energy, spin–orbit coupling, a Hubbard U or long-range dispersion forces. Here r²SCAN relaxes each crystal first and searches its magnetic orders. HSEsol then relaxes it again on a coarser k-mesh, and its energy is corrected to the usual mesh by the change that r²SCAN shows between the two. In HSE06, where we tested it, that leaves an error of about 2 meV per atom in an insulator, and up to 20 in a metal. Where both functionals give a crystal no moments and a gap of over 0.15 eV, and r²SCAN shows that the coarser mesh displaces its structure, that is corrected in the same way.", "caveats": ["HSEsol keeps HSE06's screening length, which HSE06's authors chose partly by its agreement with 13 solids' measured band gaps, and this crystal may have been among them."]}, "notes": ["Yb's 4f electrons are in the valence. Functionals often place such levels poorly, and we haven't tested HSEsol on them."], "values": {"volume_Å3_per_atom": 11.69, "density_g_per_cm3": 8.0, "formation_energy_eV_per_atom": -2.553, "band_gap_eV": 4.57, "least_direct_gap_eV": 4.59, "magnetic_order": "ferromagnetic", "net_spin_moment_μB_per_formula_unit": 1.0, "largest_atomic_spin_moment_μB": 0.98}, "structure": {"cell": {"a": 4.923, "b": 5.817, "c": 10.774, "beta": 114.64}, "sites": [["Li", "2e", 0, 0.2363, 0.25], ["Yb", "2f", 0.5, 0.818, 0.25], ["W", "4g", 0.2656, 0.3214, 0.0152], ["O", "4g", 0.1552, 0.3927, 0.597], ["O", "4g", 0.2292, 0.1289, 0.134], ["O", "4g", 0.2819, 0.1349, 0.8882], ["O", "4g", 0.3453, 0.4095, 0.3889]], "relaxed_in": "HSEsol", "starting_structure": "a calculated one from the Materials Project", "before_relaxation": {"space_group": "P2/c", "cell": {"a": 5.073, "b": 6.027, "c": 11.146, "beta": 114.66}, "sites": [["Li", "2e", 0, 0.2273, 0.25], ["Yb", "2f", 0.5, 0.8395, 0.25], ["W", "4g", 0.2564, 0.3289, 0.0113], ["O", "4g", 0.1605, 0.3855, 0.5946], ["O", "4g", 0.2283, 0.1484, 0.1357], ["O", "4g", 0.2799, 0.1316, 0.8921], ["O", "4g", 0.3359, 0.4095, 0.3931]]}}, "notes_on_the_results": {"notes": ["Relaxed LiYbW₂O₈: space group P2/c, 24 atoms in the primitive cell, 11.69 Å³ per atom, 8.00 g/cm³", "Neighbours: Li has 6 O (2 at 2.01, 2 at 2.10 and 2 at 2.66 Å) [LiO₆ octahedron, uneven bonds, angles 72 to 120°; 2 more O at 3.00 Å]. Yb has 6 O (2 at 2.18, 2 at 2.19 and 2 at 2.29 Å) [YbO₆ octahedron, angles 75 to 112°; 2 more O at 3.07 Å]. W has 6 O at 1.77 to 2.21 Å [WO₆ octahedron, uneven bonds, angles 72 to 104°]. O1 has 2 W at 1.96 and 2.06 Å and 1 Yb at 2.18 Å. O2 has 1 W at 1.77 Å, 1 Li at 2.10 Å and 1 Yb at 2.29 Å. O3 has 1 W at 1.77 Å, 1 Yb at 2.19 Å and 1 Li at 2.66 Å. O4 has 2 W at 1.83 and 2.21 Å and 1 Li at 2.01 Å. The shortest W–W distance is 3.22 Å, Li–W 3.33 Å, Li–Yb 3.46 Å and Yb–W 3.59 Å.", "DFT ends in this structure both from the starting structure and from a learned potential's guess. Those two relaxations were in r²SCAN, from whose result HSEsol went on.", "Formation energy: −2.553 eV per atom, from bcc Li (space group Im-3m), fcc Yb (space group Fm-3m), bcc W (space group Im-3m) and O₂ molecules.", "Magnetism: undecided, since no other order was obtained on this structure. The results here are for the one that reached it, which is ferromagnetic, with a net moment of 1.00 μB per formula unit (μ₀M = 0.083 T). That doubt is from r²SCAN's search. The moments within atomic spheres, whose radii are about 0.4 of each atom's shortest bond and so grow with it, are Yb 0.98 μB. This order is the lowest that a search in r²SCAN found from 13 collinear starts. HSEsol didn't give both parallel and opposed spins in states that can be compared, so no energy between orders is given.", "This order strains the crystal by up to 0.4% and shifts atoms by up to 0.02 Å, which is averaged out in the structure above.", "r²SCAN had relaxed the crystal to 11.94 Å³ per atom.", "Band gap (HSEsol): 4.57 eV, indirect, from a point near k = (0.4, 0, 0) to the zone-boundary point k = (0.5, 0, −0.5). At their nearest, the two edges' k-points lie 0.29 Å⁻¹ apart. Both edges belong to the minority spin. The least direct gap within one spin is 4.59 eV, at a point near k = (0.42, 0.04, −0.51). On this structure r²SCAN's gap is 0.92 eV, and direct, at the zone-boundary point k = (0.5, 0, −0.5). Here k is in the reciprocal axes of the conventional cell."]}, "run_times": {"this_calculation": ["The learned potential PET-MAD, first guess at the structure, which DFT may not use (24 atoms): 14 s on 4 vCPUs (Intel Xeon).", "r²SCAN single point, 23 runs (spin-polarised): from 26 s (24 atoms, 48 k-points, light settings) to 4.4 min (48 atoms, 72 k-points) on 16 vCPUs, summing to 28 min.", "r²SCAN single point (24 atoms, 48 k-points, light settings): 18 s on 4 vCPUs (AMD EPYC).", "r²SCAN relaxation, 6 runs (spin-polarised): from 2.5 min (48 atoms, 36 k-points, 2 steps) to 11 min (48 atoms, 40 k-points, 11 steps) on 16 vCPUs, summing to 36 min.", "r²SCAN relaxation (48 atoms, 36 k-points, spin-polarised, 9 steps): 20 min on 32 vCPUs (AMD EPYC).", "r²SCAN relaxation, with its SCF unconverged (48 atoms, 36 k-points, spin-polarised): 8.8 min on 16 vCPUs (Intel Xeon).", "HSEsol single point, 2 runs (48 atoms, 8 k-points, spin-polarised): 25 to 43 min each on 32 vCPUs.", "PBEsol+U single point (48 atoms, 6 k-points, spin-polarised): 52 s on 4 vCPUs (AMD EPYC).", "HSEsol relaxation (48 atoms, 8 k-points, spin-polarised, 8 steps): 93 min on 32 vCPUs (AMD EPYC).", "r²SCAN single point with band energies, 2 runs (24 atoms, 144 k-points, spin-polarised): 95 s (bands at 22 k-points) and 3.5 min (bands at 197 k-points) on 16 vCPUs.", "HSEsol single point with band energies (24 atoms, 30 k-points, bands at 5 k-points, spin-polarised): 17 min on 16 vCPUs (AMD EPYC).", "Together these used 122 vCPU-hours."]}}